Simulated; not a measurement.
{"formula": "Li4ZrF8", "space_group": "Pnma", "property": "band gap", "method": {"name": "HSE06, without phonons or spin–orbit coupling, but for the values that name the coupling", "program": "dft"}, "values": {"band_gap_eV": 8.52, "gap_type": "direct", "valence_top_at": "Γ", "conduction_bottom_at": "Γ", "least_direct_gap_eV": 8.52, "band_gap_with_spin_orbit_eV": 8.51}, "structure": {"cell": {"a": 9.507, "b": 9.574, "c": 5.63}, "sites": [["Li", "8d", 0.1031, 0.0805, 0.1293], ["Li", "8d", 0.13, 0.058, 0.619], ["Zr", "4c", 0.3647, 0.25, 0.8712], ["F", "4c", 0.2101, 0.25, 0.1224], ["F", "4c", 0.2106, 0.25, 0.6209], ["F", "8d", 0.0203, 0.616, 0.1451], ["F", "8d", 0.0224, 0.6204, 0.6041], ["F", "8d", 0.2361, 0.5359, 0.3738]], "relaxed_in": "r²SCAN", "starting_structure": "a measured one from the Crystallography Open Database"}, "ground_state": {"method": "r²SCAN", "program": "dft", "energy_above_hull_meV_per_atom": 0, "band_gap_eV": 6.95, "magnetic_order": "none"}, "notes_on_the_results": {"notes": ["The gap with spin–orbit coupling is HSE06's, less the 0.01 eV that the coupling takes from the gap in r²SCAN on this structure."], "on_the_method": {"known_error": "In our tests on 19 halides to which it gave over 6 eV, HSE06 was 2 eV narrower than the measured gap on average."}}, "run_times": {"this_property": ["HSE06 single point with band energies (52 atoms, 12 k-points, bands at 4 k-points): 31 s on 16 vCPUs (AMD EPYC).", "r²SCAN+SOC single point with band energies (52 atoms, 16 k-points, with a search for the band edges over many further k-points): 35 s on 16 vCPUs (AMD EPYC).", "Together these used 18 vCPU-minutes.", "Of these, the runs added for a study of the band edges with spin–orbit coupling (methods run: r²SCAN+SOC) used 9.3 vCPU-minutes.", "A calculation may also rest on runs that weren't added for it."]}}